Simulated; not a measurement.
{"formula": "Hf2(CN2)N2", "space_group": "P-3m1", "property": "point defect", "of": {"defect": "Sc on Hf's site"}, "method": {"name": "r²SCAN supercell at one k-point, searched from several starting structures in PBEsol, relaxed in VASP, given its energies by single points in our DFT code, corrected for its size, and set against HSE06's band edges", "program": "VASP 6.6.1 for the supercells' structures, with our DFT code for their energies, our DFT code for the band edges and the permittivity, and pydefect 0.10.1 for the correction", "known_error": "Twenty-four acceptors' levels were 0.26 eV from measured ones on average, and mostly too deep; formation energies were 0.5 eV off for Schottky and Frenkel pairs, nearly all in halides, and a like calculation of neutral oxygen vacancies was 0.8 eV off. All those tests but the oxygen vacancies' had VASP's energies for the supercells, and not our DFT code's. The cells weren't relaxed again in our DFT code, which would usually change the energies only slightly."}, "notes": ["Charges from +1 to −1 were calculated, in a supercell of 63 atoms whose images lie 10.1 Å apart. There, at one mean-value k-point, away from Γ, VASP relaxed nine defect structures with PBEsol, and then, with r²SCAN, the best at each charge that the defect held. A relaxation stops, often at its first step in the second functional, once it is predicted to gain under 4 meV more in the first or 8 meV in the second, and that gain is counted. One that runs out of steps may have up to 50 meV left. The size correction (after Kumagai and Oba) uses a static permittivity of 16.9 to 18.3 by axis.", "Where Sc has a partly filled d or f shell, its levels are less sure, since r²SCAN misplaces such a shell.", "This Sc has no valence electron left to give once the defect's charge is −1, so at +1 the further holes are on the host's atoms. Only the nearest neighbours are listed, so longer bonds may be left out. HSE06 often makes so wide a gap too narrow, by a few tenths of an eV or, in the widest, by over 2 eV, so levels may lie further from one edge or both than is given, and one just inside the true gap may be missed. The edges' error also passes into the formation energies of charged states, and of those with a shallow or localised carrier.", "The remaining notes are on the crystal's structure and ground state.", "The gap in r²SCAN is typically 20 to 30% too narrow, by our tests."], "caution": "Some of these results are doubtful; see the notes after them.", "values": {"host_band_gap_eV": 3.54, "stable_charges": [1, -1], "transition_levels": [{"charges": "+1/-1", "above_valence_band_eV": null, "below_conduction_band_eV": null}], "formation_energy_with_fermi_level_at_valence_band_top_eV": {"+1": null, "-1": 2.35}, "formation_energy_with_fermi_level_in_mid_gap_eV": 0.58, "growth_for_these_energies": {"chemical_potentials_from_elements_at_0_K_eV": {"Sc": -4.18, "Hf": -4.06}, "in_equilibrium_with": ["elemental C", "solid Hf₃N₄ from the Materials Project", "solid Sc₅HfN₆ from Alexandria"]}}, "structure": {"cell": {"a": 3.515, "c": 8.04}, "sites": [["Hf", "2d", "1/3", "2/3", 0.3358], ["C", "1a", 0, 0, 0], ["N", "2c", 0, 0, 0.1524], ["N", "2d", "1/3", "2/3", 0.6057]], "relaxed_in": "r²SCAN", "starting_structure": "a calculated one, made by putting other elements into a structure from the Materials Project or the Crystallography Open Database and relaxing it with the learned potential PET-OMat"}, "ground_state": {"method": "r²SCAN", "program": "our DFT code", "energy_above_hull_meV_per_atom": 0, "magnetic_order": "none"}, "notes_on_the_results": {"notes": ["Aligned by the mean electrostatic potential, HSE06's valence-band top lies 0.42 eV below r²SCAN's, and its conduction-band bottom 0.32 eV above r²SCAN's, whose gap is 2.81 eV with the supercell's settings. These values leave out spin–orbit coupling, which hardly changes the ground state's gap. Unless it is said below, a deep level stays put while those edges move, so its depth changes by that edge's shift.", "The formation energies and levels are from single points in our DFT code with r²SCAN, at the same k-point, on the structures that VASP relaxed: the perfect cell's and the defect's at charges of +1 and −1, and also as the trapped hole distorts it. The elements' energies are our DFT code's too, as the chemical potentials are. The structures, the spins, the orbitals that decide which states count and the relaxation that follows a capture are VASP's. So are r²SCAN's own gap and band edges above.", "At a charge of −1, it has 7 N at 2.10 to 2.62 Å, where Hf had 7 N at 2.08 to 2.51 Å. At a charge of +1, it has 7 N at 2.10 to 2.46 Å, where Hf had 7 N at 2.08 to 2.51 Å, and lies 0.4 Å off the site, and two N have formed a bond of 1.57 Å.", "By these energies the crystal can't form from N₂ at 1000 K and 1 bar (−1.03 eV for N), so the growth that needs the least of that gas is taken, whether or not it is the best.", "The following capture's numbers are only for information, and aren't settled, since one of its two states is never stable. At a charge of 0 the defect can capture an electron from the conduction-band bottom, which frees 3.18 eV. The atoms then move, by 3.0 amu^½ Å in mass-weighted distance, and give 1.14 eV to phonons, so the emission peaks at 2.04 eV. Of that relaxation, 0.24 eV is the correction for the cell's size, mostly for the ions' polarisation beyond it. The motion and its forces are only those within the cell. By the forces that set off that motion, the phonons' mean energy is 51 meV, and so the Huang–Rhys factor is 22. That makes the band 0.57 eV wide at half its height in the cold, and 0.65 eV at 300 K. The two states' parabolas cross 0.92 eV up, which is the classical barrier to capture without light. Any error in HSE06's gap passes into these energies. This capture is at the level (0/−1), 0.36 eV above the valence-band top and 3.18 eV below the conduction-band bottom. That isn't among the levels above, since the state at a charge of 0 didn't come out stable. In that state the hole traps itself. 41% of its orbital is on one N, with 8% on another N nearby. The first N's 3 bonds to Hf, of 2.06 Å, lengthen by 0.04 Å, and its bond to Sc, of 2.21 Å, lengthens by 0.40 Å.", "With the Fermi level at the valence-band top, the formation energy is 1.99 eV at a charge of 0. By these runs that charge is never stable.", "With the Fermi level less than 1.19 eV below the conduction-band bottom its energy is below zero, so it would form until it had pushed the Fermi level back.", "With two or more holes, this defect may have a lower structure than the search found, since the atoms around it can then bond or move in more ways than were tried. So the values that this is likeliest to change aren't given, and the others are for the structures that were found."]}, "run_times": {"this_property": ["Our DFT code, r²SCAN single point, 5 runs: from 6 s (7 atoms, 144 k-points) to 39 s (63 atoms, 1 k-point, charged cell) on 4 vCPUs, summing to 2.2 min.", "Our DFT code, HSE06 single point with band energies (7 atoms, 144 k-points, bands at 1 k-point): 23 s on 16 vCPUs (AMD EPYC).", "Our DFT code, r²SCAN single point with band energies, 2 runs (7 atoms, 243 k-points): 6 s (bands at 4 k-points) and 10 s (bands at 19 k-points) on 4 vCPUs.", "Our DFT code, r²SCAN DFPT Γ-point phonons, permittivity and Born charges with their ground state (7 atoms, 144 k-points, further k-points of its own for the field's response): 16 s on 16 vCPUs (AMD EPYC).", "pydefect, finite-size charge corrections, 13 runs: 2 to 3 s each on 4 vCPUs, summing to 36 s.", "Its runs, timed or not, include those on the perfect crystal, and any on an element, but not those behind its hull of competing phases."]}}